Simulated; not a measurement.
{"formula": "Fe2Ni8B", "space_group": "Immm", "property": "magnetic ground state among collinear orders", "method": {"name": "r²SCAN", "program": "dft", "known_error": "On metals of V to Ni other than oxides and halides in our tests, it told rightly whether a magnet has a net moment or is an antiferromagnet in 82 of 96, made strong magnets' net moments 14% too large on average, and gave moments to 13 of 22 that have no magnetic order. Its competing phases and elements may have used any of our builds. Put on one zero, their energies agreed within 0.13 meV per atom in nine of ten, but about one magnetic run in fifty ended in another state."}, "notes": ["The moments are spins alone, and a site's is that within a sphere whose radius is about 0.4 of its atom's shortest bond.", "A label such as Ni1 counts that element's sites, in the structure's order.", "Moments that are too large can reverse the polarisation's sign, as they do in iron.", "r²SCAN puts the magnetic metals Cr, Fe and Co too low in energy beside many of their compounds, so one that has been made can seem unstable, most of all where that element is among its competing phases.", "In our tests r²SCAN made most magnetic metals' net moments too large, a few by over half. A weak moment can be several times too large, and even a large one may not be real."], "caution": "Some of these results are doubtful; see the notes after them.", "structure": {"cell": {"a": 3.983, "b": 4.977, "c": 11.638}, "sites": [["Fe", "4i", 0, 0, 0.1877], ["Ni", "4g", 0, 0.2513, 0], ["Ni", "4j", 0.5, 0, 0.3152], ["Ni", "8l", 0, 0.2523, 0.3729], ["B", "2c", 0.5, 0.5, 0]], "relaxed_in": "r²SCAN", "starting_structure": "a calculated one from the Alexandria database"}, "values": {"magnetic_order": "ferromagnetic", "kind_of_order_is_decided_in_this_method": true, "net_moment_μB_per_formula_unit": 9.9, "magnetisation_T": 1.0, "site_moments_μB": {"Fe": 3.11, "Ni1": 0.57, "Ni2": 0.67, "Ni3": 0.53, "B": -0.08}, "spin_polarisation_at_fermi_level_percent": -49, "list_of_orders": [{"order": "parallel spins", "energy_meV_per_magnetic_atom": 0}, {"order": "spins opposed in none of the Fe–Fe pairs at 3.50 Å, none at 3.98 Å and all at 4.37 Å", "energy_meV_per_magnetic_atom": 25}, {"order": "spins opposed in 1/4 of the Fe–Fe pairs at 3.50 Å, none at 3.98 Å and half at 4.37 Å", "energy_meV_per_magnetic_atom": 34}, {"order": "spins opposed in half of the Fe–Fe pairs at 3.50 Å, none at 3.98 Å and none at 4.37 Å", "energy_meV_per_magnetic_atom": 49}, {"order": "spins opposed in all of the Fe–Fe pairs at 3.50 Å, none at 3.98 Å and none at 4.37 Å", "energy_meV_per_magnetic_atom": 63}]}, "ground_state": {"method": "r²SCAN", "program": "dft", "energy_above_hull_meV_per_atom": 122}, "notes_on_the_results": {"notes": ["By their coarse meshes of k-points, the list's energies can be several meV off.", "The polarisation is averaged over about 0.1 eV, and is negative since it favours the minority spin.", "This is the lowest state found from 13 collinear starts. The list's distances and energies, per Fe or Ni atom, are from rougher runs with fewer k-points, on the structure relaxed from parallel spins. With the two compared states relaxed and with the full k-points, the best other state lies 24 meV per Fe or Ni atom higher. The list leaves out further states, from +50 up."]}}